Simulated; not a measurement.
{"formula": "Au2PdSn", "space_group": "F-43m", "property": "Mössbauer parameters", "of": {"nucleus": "119Sn"}, "method": {"name": "r²SCAN", "program": "dft", "known_error": "In our tests its isomer shifts missed 27 measured ones by 0.12 mm/s on average, and its splittings were typically a quarter off, and too large for tin(II)."}, "notes": ["The parameters are for atoms at rest. Velocities are for the γ ray of 23.87 keV.", "The isomer shift is against CaSnO₃ or SnO₂, from the density at the nucleus by a straight line that is fitted to the measured shifts of 27 sites. How well it ranks similar crystals hasn't been tested.", "The values leave out spin–orbit coupling."], "structure": {"cell": {"a": 6.601}, "sites": [["Au", "4a", 0, 0, 0], ["Au", "4c", 0.25, 0.25, 0.25], ["Pd", "4b", 0.5, 0.5, 0.5], ["Sn", "4d", 0.75, 0.75, 0.75]], "relaxed_in": "r²SCAN", "starting_structure": "a calculated one from the Open Quantum Materials Database"}, "values": {"sites": {"Sn": {"isomer_shift_mm_per_s": 2.06, "quadrupole_splitting_mm_per_s": 0}}}, "ground_state": {"method": "r²SCAN", "program": "dft", "energy_above_hull_meV_per_atom": 103, "magnetic_order": "none"}, "notes_on_the_results": {"notes": ["By Löwdin's projections, Sn's valence shell holds 1.58 s and 2.88 p electrons. These counts move charge from anions to cations, so they compare only between sites with like neighbours, and to about 0.03 electron. In a few test crystals an s electron was worth about +3.6 mm/s of shift, and a p electron −0.4."]}, "run_times": {"this_property": ["r²SCAN single point with electric field gradients, 2 runs (4 atoms): 14 s (5,488 k-points) and 29 s (24×24×24 k-mesh) on 4 vCPUs (Intel Xeon).", "r²SCAN single point (4 atoms, 14×14×14 k-mesh): 14 s on 4 vCPUs (Intel Xeon).", "Together these used 3.8 vCPU-minutes."]}}